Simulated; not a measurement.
{"series": "Metals at charge +4 in amorphous Hf₂Si₂O₅N₂", "what_changes": "the metal", "about": "These values are gathered from the members' own records, and the series may have further members that aren't given here. A pair of members is compared in the methods that have both. The methods disagree on it if two put it in opposite orders, each by more than any stated margin, and it's otherwise too close to tell if one is within that margin. Signs are counted likewise. A percentage is null where the mean size is within the margin. Agreement between methods doesn't show that they're right.", "quantities": [{"quantity": "the barrier to moving 10 Å from the lowest site, in eV", "methods_and_checks": ["Plane-wave PAW DFT, at Γ, as means over one to four periodic amorphous cells. The cells were quenched by a learned potential, or built by bond switching with an assumed chemistry and annealed by one, and then relaxed by DFT. r²SCAN found the structures. The other methods are single points at its lowest sites and its one or two highest tops, and may themselves prefer others. DD-PBE0 is PBE0 with 1/ε∞ of exact exchange. The guest is one added atom, and a charge is the whole cell's. The barriers missed their check, as singly charged ions' barriers in SiO₂ and As₂Se₃ were about a quarter too low, and most other films and charges are unchecked. Cells scatter by about 20%, and barriers over 2.8 eV are usually too high, as lower chains are missed."], "members": [{"member": "Zr", "note": "r²SCAN's cells give 5.43 and 5.80. Some have doubts on their state or path.", "r²SCAN": 5.62, "r²SCAN+rVV10": 5.62, "PBEsol": 5.16, "HSE06": 5.52, "DD-PBE0": 5.56}, {"member": "Nb", "note": "r²SCAN's cells give 3.98 and 4.18. Some have doubts on their state or path.", "r²SCAN": 4.08, "r²SCAN+rVV10": 4.09, "PBEsol": 3.85, "HSE06": 4.02, "DD-PBE0": 4.05}, {"member": "Hf", "note": "r²SCAN's cells give 5.79 and 3.80.", "r²SCAN": 4.8, "r²SCAN+rVV10": 4.8, "PBEsol": 4.33, "HSE06": 4.84, "DD-PBE0": 4.87}], "agreement": {"margin": 0.15, "all methods": {"on_each_member's_sign": {"agree": 3, "disagree": 0}, "on_each_pair's_order": {"agree": 3, "disagree": 0}}, "r²SCAN+rVV10 against r²SCAN": {"on_each_member's_sign": {"agree": 3, "disagree": 0}, "on_each_pair's_order": {"agree": 3, "disagree": 0}, "mean_difference": 0.00333, "mean_absolute_difference_as_percent_of_the_mean_size": 0.1, "mean_absolute_difference_in_changes_between_members_as_percent_of_their_mean_size": 0.6}, "PBEsol against r²SCAN": {"on_each_member's_sign": {"agree": 3, "disagree": 0}, "on_each_pair's_order": {"agree": 3, "disagree": 0}, "mean_difference": -0.387, "mean_absolute_difference_as_percent_of_the_mean_size": 8.0, "mean_absolute_difference_in_changes_between_members_as_percent_of_their_mean_size": 15.6}, "HSE06 against r²SCAN": {"on_each_member's_sign": {"agree": 3, "disagree": 0}, "on_each_pair's_order": {"agree": 3, "disagree": 0}, "mean_difference": -0.04, "mean_absolute_difference_as_percent_of_the_mean_size": 1.4, "mean_absolute_difference_in_changes_between_members_as_percent_of_their_mean_size": 9.1}, "DD-PBE0 against r²SCAN": {"on_each_member's_sign": {"agree": 3, "disagree": 0}, "on_each_pair's_order": {"agree": 3, "disagree": 0}, "mean_difference": -0.00667, "mean_absolute_difference_as_percent_of_the_mean_size": 1.1, "mean_absolute_difference_in_changes_between_members_as_percent_of_their_mean_size": 8.4}}}]}